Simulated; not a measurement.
{"formula": "ZrVS4", "space_group": "C2/m", "property": "optical response and colour of a metal", "method": {"name": "r²SCAN+rVV10", "program": "dft", "known_error": "In our tests on 21 metals, its reflectance near 633 nm missed the measured one by 4 percentage points in the median, but by 19 to 28 in copper, TiN and AuAl₂, and in an earlier test by 38 in VN."}, "notes": ["The spectrum is that of independent particles, without local fields or spin–orbit coupling. The free electrons' damping isn't calculated, but taken as 0.1 eV. The transitions between bands are smeared by 0.1 eV, and their lifetimes, which would smooth peaks and dips, are left out.", "A reflectance is a flat surface's at normal incidence, and the colour is that of its mirror reflection in daylight. They and ε are means over polarisations. The film is free-standing and has that mean ε, and the sunlight is AM1.5G. The sphere is far smaller than the wavelength, and a value for a range is a mean over photon energy. The dip is the lowest clear local minimum from 390 to 750 nm, and its place is only rough.", "These are the figures of the magnetic order that is given, and can change much with that order. The plasma energy and colour can be far off if the moments are false. Local fields would change ε most for light polarised perpendicular to its layers.", "The lowest plasmon is taken as the first energy at which ε₁ rises through zero with an ε₂ under 2, or under 5 if that zero is sharp. The strongest peak of energy loss can lie far higher. Over 8 eV ε₁ often grazes zero, so the plasmon can be many eV wide, and another zero could have counted. Its energy hasn't been tested against measurement.", "The remaining notes are on the crystal's structure and ground state.", "Without a U, r²SCAN+rVV10 can turn an insulating sulfide or selenide with moments into a metal, as r²SCAN did GaV₄S₈ in our tests, though most such metals had no gap in HSE06 either.", "r²SCAN+rVV10 can give a metal moments that are too large, or that the real one lacks, and can choose the wrong order."], "caution": "The crystal's structure or ground state is in some doubt; see the notes after the results.", "values": {"unscreened_plasma_energy_of_free_electrons_eV": 1.63, "least_unscreened_plasma_energy_over_polarisations_eV": 0.47, "polarisation_of_plasmon_and_onset": "in the direction in which the crystal conducts best", "lowest_plasmon_eV": 8.14, "interband_onset_eV": null, "reflectance_percent": {"450 nm": 31, "550 nm": 36, "633 nm": 35, "650 nm": 35}, "permittivity_at_633_nm": {"ε1": 9.6, "ε2": 9.1}, "dip_in_reflectance": {"wavelength_nm": 420, "reflectance_percent": 29}, "interband_ε2": {"0.5 eV": 17, "0.75 eV": 14, "1 eV": 3.4, "1.25 eV": 3.2, "1.5 eV": 5.0, "2 eV": 9.2, "3 eV": 6.5, "5 eV": 6.6}, "colour_CIELAB": {"L*": 66, "a*": -3, "b*": 5, "C*": 6}, "sunlight_absorbed_by_an_opaque_piece_percent": 66, "daylight_through_a_10_nm_film_percent": 40, "width_of_hyperbolic_range_eV": 0.04, "absorption_of_a_small_sphere_in_water_um2_per_um3": {"400 to 700 nm": 13, "700 to 1350 nm": 4.7}, "mean_interband_ε2_from_800_to_2500_nm": 7.9}, "structure": {"cell": {"a": 13.009, "b": 3.499, "c": 6.026, "beta": 117.16}, "sites": [["Zr", "2a", 0, 0, 0], ["V", "2d", 0, 0.5, 0.5], ["S", "4i", 0.1207, 0, 0.7672], ["S", "4i", 0.3736, 0, 0.6928]], "relaxed_in": "r²SCAN+rVV10", "starting_structure": "a guess, made by putting other elements into a known structure and scaling its cell"}, "ground_state": {"method": "r²SCAN+rVV10", "program": "dft", "energy_above_hull_meV_per_atom": 114, "magnetic_order": "ferromagnetic", "kind_of_order_is_decided_in_this_method": false}, "notes_on_the_results": {"notes": ["The free electrons' plasma energy is 1.63 eV (2.2 along b, 1.7 along c and 0.5 perpendicular to the bc plane). The plasmon is given for light polarised in the direction in which the crystal conducts best. That polarisation's ε₁ first rises through zero at 0.92 eV, but with an ε₂ of 4.9 that is too damped to count as a plasmon. With such a loss a zero counts only if its width is under a fifth of its energy, and this one's width is 0.23 eV, which depends on the assumed damping. The lowest zero that is sharp, or has little loss, is the plasmon at 8.14 eV.", "Up to 8 eV, the mean ε₂ of the transitions between bands has local peaks of 10 at 2.3 eV and 8.2 at 4.2 eV. For light polarised in the direction in which the crystal conducts best, the ε₂ of the transitions between bands is already over 1 at 0.3 eV, the lowest energy that is looked at, so no onset is given. A clear window, in which it stays under 1 just above the plasmon, is looked for only where the plasmon lies under 5 eV.", "At 633 nm, depending on the polarisation, the reflectance runs from 29 to 39%, a contrast of 9 points by the unrounded values.", "Between 0.5 and 5 eV, a small sphere of it in water absorbs with its most prominent peak at 0.96 eV, where its cross-section for each volume is 10 μm² per μm³ and ε is −3.2 + 5.3i for the polarisation that absorbs most. By 5 eV that cross-section has risen further, to 42. The sphere's plasmon needs ε₁ near −3.5 and a small ε₂.", "From 6.04 eV to 8 eV, the highest that is looked at, ε₁ is negative for one polarisation and positive for another, and that is the widest of several such stretches. But to count as hyperbolic it has to be larger in size than ε₂ in both, and no such range is 0.05 eV wide. Within that stretch it comes nearest at 6.95 eV, where ε is −2.3 + 6.4i along c and 2.1 + 5.8i perpendicular to the bc plane.", "The remaining notes are on the crystal's structure and ground state.", "The magnetic order is undecided, since the lowest states are too close to rank with confidence."]}, "run_times": {"this_property": ["r²SCAN+rVV10 single point with independent-particle optics (6 atoms, 768 k-points, 384-point k-mesh for the optics, 72 bands, k·p interpolation between the k-points, spin-polarised): 31 s on 16 vCPUs (AMD EPYC)."]}}